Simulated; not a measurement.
{"formula": "FeVO4·H2O", "space_group": "P-1", "property": "orbital make-up of the electronic states", "method": {"name": "r²SCAN+U (U = 2.5 eV on Fe and 1 eV on V), with Löwdin's projections of the states", "program": "our DFT code", "known_error": "In our tests on eleven compounds of Cr to Ni, VASP's U, which acts on other orbitals than our DFT code's, gave the d states 1 to 9 points more of the valence edge, in one made the lowest empty state another band's, and moved the d states' centre up by up to 0.4 eV and the anion's p down by up to 0.6 in the five where those were compared, while another choice of orbitals often changes a share by 10 to 60% of itself."}, "notes": ["Our DFT code projects the states on free atoms' orbitals, made orthogonal by Löwdin's method, and our own script averages over energy, so counts and shares are approximate.", "A shell's centre is the mean energy of the middle 80% of its filled states, over all its element's atoms, and its marks are the means around their 10% and 90% points. Its count includes its share of the bonds, so a formally empty shell has one too.", "What a shell has below the lowest energy that is counted, as in the 2s bands of N, O and F, is left out, so its count can be short.", "Energies are from the valence-band top, and states are counted down to −12 eV. A shell may have gaps between its marks, so its centre is a mean and needn't be a level. Weight in a distant band can pull a mark far out, and the centre too.", "The U lowers the filled states of the shell that it acts on and raises the empty ones, so these figures depend on its size.", "The shares of the highest filled and the lowest empty state are means over any states that are degenerate with them. Those within 0.3 eV can differ, since a flatter band nearby can outweigh that state.", "The rest of the states lies in shells that aren't named, such as most elements' outer s, or in no orbital, as between the atoms. Most metals' empty p shells aren't projected on, so their neighbours' counts and shares take in part of that weight.", "The remaining notes are on the crystal's structure and ground state.", "In our tests on oxides, the gap in r²SCAN with a U missed measured ones by 0.5 eV on average, and was about as often too wide as too narrow.", "r²SCAN+U can choose the wrong magnetic order, or give one to a crystal that really has none."], "structure": {"cell": {"a": 5.478, "b": 5.654, "c": 6.654, "alpha": 100.65, "beta": 95.08, "gamma": 107.22}, "sites": [["Fe", "2i", 0.1354, 0.2206, 0.2006], ["V", "2i", 0.2407, 0.3772, 0.7454], ["O", "2i", 0.1192, 0.2631, 0.4956], ["O", "2i", 0.1237, 0.1365, 0.8811], ["O", "2i", 0.1456, 0.6334, 0.8353], ["O", "2i", 0.4095, 0.0344, 0.237], ["O", "2i", 0.4276, 0.5294, 0.2221], ["H", "2i", 0.3709, 0.8507, 0.2063], ["H", "2i", 0.4206, 0.8892, 0.8003]], "relaxed_in": "r²SCAN+U (U = 2.5 eV on Fe and 1 eV on V)", "starting_structure": "a measured one from the Crystallography Open Database"}, "values": {"filled_shells": {"Fe 3d": {"electrons_per_atom": 5.6, "centre_eV": -5.57, "lower_mark_eV": -6.7, "upper_mark_eV": -1.7}, "V 3d": {"electrons_per_atom": 2.9, "centre_eV": -3.09, "lower_mark_eV": -4.7, "upper_mark_eV": -1.6}, "O 2p": {"electrons_per_atom": 4.9, "centre_eV": -2.52, "lower_mark_eV": -5.8, "upper_mark_eV": -0.6}, "H 1s": {"electrons_per_atom": 0.3, "centre_eV": -7.17, "lower_mark_eV": -7.8, "upper_mark_eV": -4.0}}, "shares_within_0.3_eV_of_the_valence_band_top_percent": {"O 2p": 87, "Fe 3d": 9, "V 3d": 2, "the rest": 2}, "shares_within_0.3_eV_of_the_conduction_band_bottom_percent": {"Fe 3d": 77, "V 3d": 15, "O 2p": 6, "the rest": 1}, "shares_of_the_highest_filled_state_percent": {"O 2p": 86, "Fe 3d": 10, "V 3d": 2, "the rest": 2}, "shares_of_the_lowest_empty_state_percent": {"Fe 3d": 73, "V 3d": 21, "O 2p": 5, "the rest": 1}}, "ground_state": {"method": "r²SCAN+U", "program": "our DFT code", "energy_above_hull_meV_per_atom": 0, "magnetic_order": "antiferromagnetic"}, "run_times": {"this_property": ["Our DFT code, r²SCAN+U single point with density of states (36 atoms, 60 k-points, 540-point k-mesh for the density of states, spin-polarised): 3.6 min on 16 vCPUs (AMD EPYC)."]}}